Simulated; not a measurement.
{"formula": "Co2ZrSn", "space_group": "Fm-3m", "property": "pair of antisites", "of": {"defect": "Sn and Zr on each other's sites", "charge": 0}, "method": {"name": "r²SCAN supercell, relaxed in a fixed cell", "program": "dft", "known_error": "It wasn't checked against measurement; in our tests larger cells changed it by up to 0.52 eV, and may change it by more where the two atoms aren't neighbours or leave their sites."}, "notes": ["Two nearby atoms of unlike elements, from among Co, Sn and Zr, were exchanged in a ferromagnetic supercell of 64 atoms that repeats every 10.8 Å, and all atoms were relaxed in the fixed cell.", "The values leave out spin–orbit coupling.", "The remaining notes are on the crystal's structure and ground state.", "r²SCAN can give a metal moments that are too large, or that the real one lacks, and can choose the wrong order."], "structure": {"cell": {"a": 6.261}, "sites": [["Co", "8c", 0.25, 0.25, 0.25], ["Zr", "4a", 0, 0, 0], ["Sn", "4b", 0.5, 0.5, 0.5]], "relaxed_in": "r²SCAN", "starting_structure": "a measured one from the Crystallography Open Database"}, "values": {"energy_to_exchange_two_nearby_atoms_eV": 2.88}, "ground_state": {"method": "r²SCAN", "program": "dft", "energy_above_hull_meV_per_atom": 0, "magnetic_order": "ferromagnetic"}, "notes_on_the_results": {"notes": ["The cheapest pair is Sn–Zr (3.13 Å), whose exchange takes 2.88 eV.", "The mean distance to the atoms that were nearest to each site goes from 2.71 to 2.66 Å with Zr on Sn's site (8 Co) and from 2.71 to 2.67 Å with Sn on Zr's site (8 Co).", "A learned potential (PET-OMat) gave DFT its first guess, and found no other low minimum by pushing the atoms around this pair, leaving aside any in which it goes back. Further pairs were relaxed only with that potential, which puts Co–Zr (2.71 Å) and Co–Sn (2.71 Å) higher, though it can misrank them."]}, "run_times": {"this_property": ["The learned potential PET-OMat, relaxations of a supercell with an antisite pair (64 atoms, 3 defect positions): 28 s on 16 vCPUs (AMD EPYC).", "r²SCAN relaxation in a fixed cell, 2 runs (64 atoms, 3×3×3 k-mesh, spin-polarised, 4 steps): 91 s to 1.8 min each on 16 vCPUs (AMD EPYC).", "r²SCAN single point, 3 runs (64 atoms, spin-polarised): from 60 s (3×3×3 k-mesh) to 4.2 min (6×6×6 k-mesh) on 16 vCPUs (AMD EPYC), summing to 6.2 min.", "r²SCAN single point, 2 runs (4 atoms, spin-polarised): 8 s (432 k-points) and 12 s (3,456 k-points) on 4 vCPUs (AMD EPYC).", "Together these used 2.7 vCPU-hours.", "Its runs, timed or not, include those on the perfect crystal."]}}